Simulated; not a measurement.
{"material": "amorphous Zr₁O₁.₄₅N₀.₃₆ on Ge", "family": "amorphous insulators on silicon, germanium and other cubic channels", "design": {"channel": "Ge", "host": "Zr", "guest": null, "share": 0.3, "nitrogen": 0.2}, "what": "one periodic stack of amorphous Zr₁O₁.₄₅N₀.₃₆ and Ge(001), with two interfaces", "formula": "Zr45Ge88N20O76", "method": "A stack is periodic, with two abrupt interfaces on Ge(001), and has no native oxide, interlayer, hydrogen or fixed charge. The insulator has just enough extra anions to take the electrons of the faces' cut bonds. The insulator was melted and quenched between the faces by the learned potential PET-MAD, with every mass set to 25 u, under restraints that keep the channel whole, its back bonds free of anions, the anions apart and the film unpolarised. Then r²SCAN relaxed it for up to about eight steps at one k-point, with the channel's inner planes held, and lined up the two sides by the potentials at their atoms. The insulator's edges are medians over 6 cells of the glass alone, which PET-MAD quenched and r²SCAN relaxed. They are from PBE0 with 1/ε∞ of exact exchange, in one snapshot of PET-MAD's zero-point and 300 K vibrations. The channel's edges are HSE06's at r²SCAN's lattice, with the valence edge raised as spin–orbit coupling raises r²SCAN's. The code is our DFT code, but for the channel's lattice and spin–orbit shift and the glass's ε∞, which are VASP's.", "check_against_measurements": {"summary": "This method failed its check, against internal photoemission from one group on 12 channels and photoemission from seven groups on silicon. Between channels, a change in the insulator's conduction edge over the channel's valence edge was 0.68 eV off (root mean square), where 0.5 was allowed and predicting no change gives 0.70. A change of insulator was 0.69 eV off for electrons, against 0.64, and 0.87 for holes, against 0.92. Without silica, both were about twice as far off as predicting no change. Against internal photoemission, the conduction edges of insulators other than silica lay 0.5 eV too low on silicon, on average, and 0.5 eV too high on germanium. Barriers for holes were 0.7 eV too high on average, and Al₂O₃'s and HfO₂'s on silicon 0.9 to 2.3 eV too high. Nine of the alloy channels weren't compared, SiGe among them. The channel's gap, which the barrier for electrons subtracts, is unchecked, as are the density, the permittivity and the bonds.", "properties": {}}, "caveats": ["The potential feels no long-range field, and it sets where the ions near the interface end up, and so the interface's dipole. Melting eight pairs again in r²SCAN moved their mean barriers by up to 0.7 eV, and the standard errors leave that out.", "A stack has a gap if r²SCAN gives it over 0.3 eV at its one k-point. The others are averaged in, and the mean is unsound if they are the majority.", "By our own rule, a cell is partly crystallised if its cations' strongest Bragg peak is over half a perfect crystal's. Glassy ones have 0.15 to 0.4 of it, and some lie between.", "The hybrid's gaps of these glasses can miss those of real films by about 2 eV either way. Silica's is 9.9 eV against a measured 8.9 (Afanas'ev and Stesmans, 2000)."], "this_stack": {"electron_barrier_ev": 2.348, "hole_barrier_ev": 1.173, "r2scan_gap_at_one_k_point_ev": 0.09}, "mean_of_all_stacks": {"electron_barrier_ev": 1.757, "hole_barrier_ev": 1.764, "percent_with_a_gap": 70.0}, "partly_crystallised": false, "strongest_bragg_peak_of_the_cations": 0.289, "mean_atom_of_the_channel_faces": {"bonds_to_insulator_anions": 1.75, "bonds_to_insulator_cations": 0.0, "bonds_along_the_face": 0.25, "share_with_under_four_bonds": 0.0}, "largest_force_left_ev_angstrom": 0.064, "quench_ps": 13.8, "structure_from_learned_potential": {"lattice_angstrom": [[11.361, 0.0, 0.0], [0.0, 11.361, 0.0], [0.0, 0.0, 31.238]], "sites_fractional": [["Ge", 0.0506, 0.0565, 0.4527], ["Ge", 0.2088, 0.2164, 0.4584], ["Ge", 0.0161, 0.5165, 0.447], ["Ge", 0.227, 0.7152, 0.4573], ["Ge", 0.5221, 0.0072, 0.4544], ["Ge", 0.7315, 0.2269, 0.4443], ["Ge", 0.5157, 0.529, 0.4629], ["Ge", 0.7252, 0.731, 0.4623], ["Ge", 0.134, 0.372, 0.4083], ["Ge", 0.3719, 0.1265, 0.4143], ["Ge", 0.1261, 0.8763, 0.4145], ["Ge", 0.3752, 0.619, 0.4104], ["Ge", 0.6169, 0.3853, 0.4106], ["Ge", 0.8871, 0.1224, 0.4059], ["Ge", 0.6318, 0.8681, 0.4098], ["Ge", 0.865, 0.6303, 0.4098], ["Ge", 0.0032, 0.2556, 0.3623], ["Ge", 0.2528, 0.9971, 0.3663], ["Ge", 0.9974, 0.7549, 0.3662], ["Ge", 0.2542, 0.4986, 0.3633], ["Ge", 0.4952, 0.2521, 0.366], ["Ge", 0.7524, 0.9974, 0.3639], ["Ge", 0.4983, 0.7493, 0.3653], ["Ge", 0.7493, 0.4995, 0.3641], ["Ge", 0.125, 0.125, 0.3182], ["Ge", 0.375, 0.375, 0.3182], ["Ge", 0.125, 0.625, 0.3182], ["Ge", 0.375, 0.875, 0.3182], ["Ge", 0.625, 0.125, 0.3182], ["Ge", 0.875, 0.375, 0.3182], ["Ge", 0.625, 0.625, 0.3182], ["Ge", 0.875, 0.875, 0.3182], ["Ge", 0.0, 0.0, 0.2728], ["Ge", 0.25, 0.25, 0.2728], ["Ge", 0.0, 0.5, 0.2728], ["Ge", 0.25, 0.75, 0.2728], ["Ge", 0.5, 0.0, 0.2728], ["Ge", 0.75, 0.25, 0.2728], ["Ge", 0.5, 0.5, 0.2728], ["Ge", 0.75, 0.75, 0.2728], ["Ge", 0.125, 0.375, 0.2273], ["Ge", 0.375, 0.125, 0.2273], ["Ge", 0.125, 0.875, 0.2273], ["Ge", 0.375, 0.625, 0.2273], ["Ge", 0.625, 0.375, 0.2273], ["Ge", 0.875, 0.125, 0.2273], ["Ge", 0.625, 0.875, 0.2273], ["Ge", 0.875, 0.625, 0.2273], ["Ge", 0.0, 0.25, 0.1818], ["Ge", 0.25, 0.0, 0.1818], ["Ge", 0.0, 0.75, 0.1818], ["Ge", 0.25, 0.5, 0.1818], ["Ge", 0.5, 0.25, 0.1818], ["Ge", 0.75, 0.0, 0.1818], ["Ge", 0.5, 0.75, 0.1818], ["Ge", 0.75, 0.5, 0.1818], ["Ge", 0.125, 0.125, 0.1364], ["Ge", 0.375, 0.375, 0.1364], ["Ge", 0.125, 0.625, 0.1364], ["Ge", 0.375, 0.875, 0.1364], ["Ge", 0.625, 0.125, 0.1364], ["Ge", 0.875, 0.375, 0.1364], ["Ge", 0.625, 0.625, 0.1364], ["Ge", 0.875, 0.875, 0.1364], ["Ge", 0.0043, 0.9927, 0.0879], ["Ge", 0.249, 0.2517, 0.0901], ["Ge", 0.002, 0.4985, 0.0889], ["Ge", 0.2534, 0.7473, 0.0891], ["Ge", 0.5095, 0.9941, 0.0925], ["Ge", 0.7556, 0.2475, 0.0931], ["Ge", 0.499, 0.5017, 0.0904], ["Ge", 0.7563, 0.7512, 0.0859], ["Ge", 0.121, 0.3679, 0.0425], ["Ge", 0.391, 0.1301, 0.0517], ["Ge", 0.143, 0.8786, 0.0403], ["Ge", 0.3752, 0.6191, 0.0421], ["Ge", 0.6389, 0.3832, 0.0502], ["Ge", 0.8716, 0.1193, 0.046], ["Ge", 0.6376, 0.8902, 0.0403], ["Ge", 0.8923, 0.6287, 0.0388], ["Ge", 0.9739, 0.2547, 0.9989], ["Ge", 0.2973, 0.0017, 0.0004], ["Ge", 0.0574, 0.7216, 0.9927], ["Ge", 0.2436, 0.4897, 0.9948], ["Ge", 0.5536, 0.2197, 0.0114], ["Ge", 0.7125, 0.0716, 0.9933], ["Ge", 0.4896, 0.7717, 0.0028], ["Ge", 0.7819, 0.4712, 0.9991], ["O", 0.7888, 0.4622, 0.8245], ["Zr", 0.8726, 0.2554, 0.625], ["O", 0.5339, 0.8733, 0.8904], ["O", 0.3014, 0.3908, 0.9569], ["Zr", 0.771, 0.6771, 0.5626], ["O", 0.3314, 0.2624, 0.865], ["Zr", 0.9548, 0.1469, 0.8971], ["N", 0.9056, 0.0367, 0.7832], ["N", 0.3806, 0.7673, 0.8049], ["Zr", 0.8509, 0.3959, 0.5356], ["N", 0.8568, 0.3445, 0.9769], ["Zr", 0.5689, 0.5644, 0.7175], ["O", 0.2472, 0.4602, 0.5723], ["O", 0.2859, 0.3457, 0.6487], ["O", 0.8474, 0.8285, 0.5893], ["N", 0.2202, 0.244, 0.5156], ["Zr", 0.0887, 0.5336, 0.5869], ["N", 0.1701, 0.6725, 0.7349], ["O", 0.0903, 0.1531, 0.8605], ["Zr", 0.1702, 0.3004, 0.8356], ["O", 0.5109, 0.7427, 0.7076], ["Zr", 0.6794, 0.9756, 0.8841], ["O", 0.147, 0.6022, 0.973], ["O", 0.4886, 0.1999, 0.5267], ["O", 0.4228, 0.6326, 0.5809], ["Zr", 0.8756, 0.5221, 0.6703], ["Zr", 0.6474, 0.4518, 0.6105], ["Zr", 0.2018, 0.8689, 0.5913], ["O", 0.5288, 0.0748, 0.7682], ["Zr", 0.1025, 0.5134, 0.7623], ["N", 0.8227, 0.7795, 0.5047], ["O", 0.6718, 0.4408, 0.7539], ["Zr", 0.6864, 0.6578, 0.9185], ["Zr", 0.6611, 0.2925, 0.7108], ["O", 0.3568, 0.1808, 0.5949], ["Zr", 0.9433, 0.196, 0.754], ["O", 0.956, 0.6894, 0.6689], ["Zr", 0.4123, 0.0405, 0.5601], ["O", 0.6431, 0.1068, 0.4682], ["N", 0.7497, 0.3751, 0.6619], ["O", 0.4076, 0.5562, 0.7471], ["Zr", 0.2428, 0.8645, 0.8277], ["O", 0.1689, 0.5375, 0.649], ["O", 0.4723, 0.1004, 0.89], ["N", 0.3011, 0.0951, 0.9525], ["O", 0.6913, 0.9369, 0.7269], ["Zr", 0.4991, 0.7519, 0.6383], ["N", 0.7357, 0.1118, 0.9367], ["O", 0.1934, 0.3888, 0.7234], ["Zr", 0.1002, 0.1409, 0.5561], ["Zr", 0.0212, 0.0274, 0.6598], ["Zr", 0.3633, 0.3768, 0.7551], ["O", 0.8715, 0.7493, 0.7644], ["O", 0.7595, 0.2757, 0.4968], ["O", 0.5011, 0.3132, 0.7974], ["O", 0.297, 0.2142, 0.7797], ["O", 0.1605, 0.9192, 0.7707], ["Zr", 0.4563, 0.7568, 0.5379], ["Zr", 0.2624, 0.0585, 0.7465], ["O", 0.437, 0.4451, 0.5012], ["Zr", 0.716, 0.0369, 0.7834], ["O", 0.0163, 0.7956, 0.9455], ["Zr", 0.521, 0.9944, 0.7076], ["O", 0.3011, 0.7527, 0.5045], ["N", 0.0088, 0.0491, 0.5078], ["N", 0.9877, 0.4148, 0.6303], ["O", 0.085, 0.4057, 0.8759], ["Zr", 0.4294, 0.2359, 0.6537], ["O", 0.7069, 0.8046, 0.6524], ["O", 0.845, 0.0616, 0.6356], ["O", 0.8747, 0.6305, 0.8931], ["O", 0.9511, 0.9105, 0.7051], ["O", 0.5977, 0.6382, 0.8677], ["O", 0.0858, 0.1787, 0.6258], ["Zr", 0.4494, 0.1508, 0.8253], ["O", 0.4734, 0.3828, 0.6], ["N", 0.387, 0.8675, 0.5858], ["O", 0.1274, 0.7078, 0.592], ["O", 0.8576, 0.2963, 0.8827], ["O", 0.76, 0.8227, 0.9141], ["O", 0.2562, 0.8728, 0.8902], ["O", 0.0384, 0.975, 0.5885], ["Zr", 0.1177, 0.3338, 0.6676], ["O", 0.5807, 0.0597, 0.5858], ["Zr", 0.8186, 0.5699, 0.771], ["N", 0.9422, 0.4847, 0.7305], ["O", 0.044, 0.8239, 0.8375], ["Zr", 0.9318, 0.4785, 0.864], ["O", 0.9604, 0.2692, 0.5621], ["O", 0.9468, 0.2237, 0.6881], ["O", 0.3274, 0.0178, 0.8169], ["N", 0.7312, 0.2902, 0.5817], ["O", 0.9374, 0.4223, 0.4802], ["O", 0.1551, 0.8916, 0.6539], ["O", 0.7045, 0.506, 0.5481], ["Zr", 0.6749, 0.3254, 0.8146], ["O", 0.7704, 0.0224, 0.5491], ["Zr", 0.3684, 0.3313, 0.5444], ["O", 0.0231, 0.1697, 0.9551], ["O", 0.8891, 0.9854, 0.8835], ["Zr", 0.6613, 0.1685, 0.541], ["O", 0.3646, 0.915, 0.7266], ["O", 0.5347, 0.2727, 0.9569], ["O", 0.7508, 0.6215, 0.7083], ["O", 0.1127, 0.1021, 0.7156], ["Zr", 0.8076, 0.7985, 0.7024], ["N", 0.5889, 0.6609, 0.4858], ["O", 0.3629, 0.1197, 0.6948], ["Zr", 0.7072, 0.9452, 0.6115], ["O", 0.5396, 0.93, 0.6487], ["O", 0.2393, 0.4448, 0.8008], ["N", 0.4881, 0.3619, 0.7028], ["O", 0.71, 0.4915, 0.9473], ["O", 0.1163, 0.6127, 0.4754], ["O", 0.3258, 0.6994, 0.6574], ["N", 0.7612, 0.2231, 0.763], ["Zr", 0.372, 0.2426, 0.9274], ["Zr", 0.9043, 0.9198, 0.5374], ["Zr", 0.3892, 0.952, 0.916], ["Zr", 0.3497, 0.7321, 0.7414], ["O", 0.5724, 0.6966, 0.9642], ["O", 0.7682, 0.587, 0.6195], ["O", 0.6202, 0.3459, 0.8763], ["O", 0.6163, 0.7784, 0.5761], ["Zr", 0.3559, 0.5195, 0.6281], ["O", 0.0373, 0.3046, 0.7899], ["O", 0.234, 0.0116, 0.5514], ["O", 0.9865, 0.564, 0.8112], ["O", 0.5885, 0.1524, 0.6775], ["N", 0.3957, 0.8841, 0.979], ["O", 0.9353, 0.5547, 0.5545], ["N", 0.5341, 0.5668, 0.6508], ["O", 0.6508, 0.1375, 0.8368], ["O", 0.4816, 0.947, 0.5051], ["Zr", 0.1344, 0.7072, 0.6724], ["Zr", 0.9336, 0.8111, 0.8911], ["Zr", 0.987, 0.8841, 0.7765], ["O", 0.638, 0.6591, 0.779], ["Zr", 0.7111, 0.2987, 0.9253], ["Zr", 0.5647, 0.7587, 0.823], ["N", 0.6896, 0.8975, 0.8255]]}, "structure_after_r2scan": {"lattice_angstrom": [[11.361, 0.0, 0.0], [0.0, 11.361, 0.0], [0.0, 0.0, 31.238]], "sites_fractional": [["Ge", 0.0442, 0.055, 0.4539], ["Ge", 0.2002, 0.2132, 0.4594], ["Ge", 0.0093, 0.5161, 0.4478], ["Ge", 0.2242, 0.7139, 0.4571], ["Ge", 0.5161, 0.0069, 0.4551], ["Ge", 0.7264, 0.2246, 0.4453], ["Ge", 0.5088, 0.5236, 0.4638], ["Ge", 0.7165, 0.7264, 0.4652], ["Ge", 0.1286, 0.3709, 0.4083], ["Ge", 0.3677, 0.1272, 0.4139], ["Ge", 0.1229, 0.8763, 0.4143], ["Ge", 0.372, 0.6163, 0.4101], ["Ge", 0.6141, 0.3834, 0.4111], ["Ge", 0.8815, 0.1211, 0.4063], ["Ge", 0.6266, 0.8661, 0.4102], ["Ge", 0.8606, 0.6319, 0.4095], ["Ge", 0.9998, 0.2529, 0.3626], ["Ge", 0.2508, 0.9965, 0.3661], ["Ge", 0.9967, 0.7538, 0.3663], ["Ge", 0.2506, 0.4962, 0.3635], ["Ge", 0.4939, 0.2503, 0.3663], ["Ge", 0.7496, 0.995, 0.3644], ["Ge", 0.4957, 0.7467, 0.3652], ["Ge", 0.7473, 0.4985, 0.3644], ["Ge", 0.125, 0.125, 0.3182], ["Ge", 0.375, 0.375, 0.3182], ["Ge", 0.125, 0.625, 0.3182], ["Ge", 0.375, 0.875, 0.3182], ["Ge", 0.625, 0.125, 0.3182], ["Ge", 0.875, 0.375, 0.3182], ["Ge", 0.625, 0.625, 0.3182], ["Ge", 0.875, 0.875, 0.3182], ["Ge", 0.0, 0.0, 0.2728], ["Ge", 0.25, 0.25, 0.2728], ["Ge", 0.0, 0.5, 0.2728], ["Ge", 0.25, 0.75, 0.2728], ["Ge", 0.5, 0.0, 0.2728], ["Ge", 0.75, 0.25, 0.2728], ["Ge", 0.5, 0.5, 0.2728], ["Ge", 0.75, 0.75, 0.2728], ["Ge", 0.125, 0.375, 0.2273], ["Ge", 0.375, 0.125, 0.2273], ["Ge", 0.125, 0.875, 0.2273], ["Ge", 0.375, 0.625, 0.2273], ["Ge", 0.625, 0.375, 0.2273], ["Ge", 0.875, 0.125, 0.2273], ["Ge", 0.625, 0.875, 0.2273], ["Ge", 0.875, 0.625, 0.2273], ["Ge", 0.0, 0.25, 0.1818], ["Ge", 0.25, 0.0, 0.1818], ["Ge", 0.0, 0.75, 0.1818], ["Ge", 0.25, 0.5, 0.1818], ["Ge", 0.5, 0.25, 0.1818], ["Ge", 0.75, 0.0, 0.1818], ["Ge", 0.5, 0.75, 0.1818], ["Ge", 0.75, 0.5, 0.1818], ["Ge", 0.125, 0.125, 0.1364], ["Ge", 0.375, 0.375, 0.1364], ["Ge", 0.125, 0.625, 0.1364], ["Ge", 0.375, 0.875, 0.1364], ["Ge", 0.625, 0.125, 0.1364], ["Ge", 0.875, 0.375, 0.1364], ["Ge", 0.625, 0.625, 0.1364], ["Ge", 0.875, 0.875, 0.1364], ["Ge", 0.0033, 0.9936, 0.0887], ["Ge", 0.2471, 0.2518, 0.091], ["Ge", 0.9997, 0.4996, 0.0891], ["Ge", 0.2508, 0.7485, 0.0893], ["Ge", 0.5059, 0.995, 0.0926], ["Ge", 0.7551, 0.2494, 0.0939], ["Ge", 0.4967, 0.5044, 0.0911], ["Ge", 0.7531, 0.7526, 0.0864], ["Ge", 0.1189, 0.3679, 0.0435], ["Ge", 0.383, 0.1278, 0.0513], ["Ge", 0.1396, 0.8799, 0.0402], ["Ge", 0.3723, 0.6213, 0.0426], ["Ge", 0.6332, 0.3821, 0.0517], ["Ge", 0.8696, 0.1201, 0.0475], ["Ge", 0.6307, 0.8882, 0.0408], ["Ge", 0.8855, 0.6281, 0.0393], ["Ge", 0.9705, 0.2545, 0.9999], ["Ge", 0.2939, 0.0004, 0.9981], ["Ge", 0.0502, 0.7217, 0.9939], ["Ge", 0.2402, 0.4916, 0.996], ["Ge", 0.5496, 0.2171, 0.0141], ["Ge", 0.7086, 0.0691, 0.996], ["Ge", 0.4816, 0.7748, 0.0018], ["Ge", 0.775, 0.4678, 0.0008], ["O", 0.7756, 0.4614, 0.8275], ["Zr", 0.8614, 0.2511, 0.6268], ["O", 0.523, 0.8729, 0.8921], ["O", 0.297, 0.3924, 0.9585], ["Zr", 0.7717, 0.6701, 0.5681], ["O", 0.3215, 0.2581, 0.8669], ["Zr", 0.9446, 0.1448, 0.8988], ["N", 0.892, 0.0366, 0.7829], ["N", 0.3689, 0.7657, 0.8065], ["Zr", 0.8413, 0.3939, 0.5367], ["N", 0.851, 0.3418, 0.9793], ["Zr", 0.5592, 0.5634, 0.7197], ["O", 0.2368, 0.4517, 0.5744], ["O", 0.2734, 0.3355, 0.6506], ["O", 0.8392, 0.8264, 0.5906], ["N", 0.2113, 0.24, 0.5159], ["Zr", 0.0812, 0.5236, 0.5915], ["N", 0.1584, 0.6705, 0.7377], ["O", 0.0798, 0.1449, 0.8623], ["Zr", 0.1581, 0.293, 0.8378], ["O", 0.5019, 0.7412, 0.71], ["Zr", 0.6672, 0.976, 0.8865], ["O", 0.1415, 0.6034, 0.9754], ["O", 0.4789, 0.1984, 0.5264], ["O", 0.4103, 0.6259, 0.5828], ["Zr", 0.8679, 0.513, 0.6744], ["Zr", 0.6377, 0.4494, 0.6126], ["Zr", 0.1906, 0.8625, 0.5915], ["O", 0.5111, 0.0626, 0.7719], ["Zr", 0.0898, 0.5061, 0.7641], ["N", 0.8144, 0.7718, 0.5068], ["O", 0.6576, 0.4391, 0.7565], ["Zr", 0.6788, 0.6548, 0.9198], ["Zr", 0.6477, 0.2902, 0.7127], ["O", 0.343, 0.1801, 0.5936], ["Zr", 0.9206, 0.1992, 0.7559], ["O", 0.9492, 0.6785, 0.6707], ["Zr", 0.4005, 0.0374, 0.5597], ["O", 0.6369, 0.1053, 0.4681], ["N", 0.7382, 0.3691, 0.663], ["O", 0.3974, 0.5511, 0.7493], ["Zr", 0.2293, 0.8567, 0.8326], ["O", 0.1643, 0.5393, 0.6503], ["O", 0.4759, 0.1077, 0.8948], ["N", 0.2907, 0.0947, 0.951], ["O", 0.68, 0.9328, 0.7291], ["Zr", 0.4887, 0.748, 0.6412], ["N", 0.7268, 0.1114, 0.9401], ["O", 0.1827, 0.38, 0.7256], ["Zr", 0.0902, 0.1373, 0.5572], ["Zr", 0.003, 0.0185, 0.6579], ["Zr", 0.3528, 0.3735, 0.7575], ["O", 0.8649, 0.7477, 0.7668], ["O", 0.7522, 0.2736, 0.4977], ["O", 0.4874, 0.3085, 0.7987], ["O", 0.2877, 0.1955, 0.7825], ["O", 0.1518, 0.9386, 0.7769], ["Zr", 0.4488, 0.7495, 0.541], ["Zr", 0.2473, 0.0604, 0.7416], ["O", 0.4274, 0.4426, 0.5016], ["Zr", 0.7023, 0.0317, 0.7855], ["O", 0.0058, 0.7951, 0.9472], ["Zr", 0.5086, 0.9888, 0.7093], ["O", 0.2978, 0.7481, 0.5042], ["N", 0.9974, 0.0472, 0.5082], ["N", 0.9832, 0.4017, 0.6369], ["O", 0.0724, 0.3964, 0.8784], ["Zr", 0.4229, 0.2324, 0.6532], ["O", 0.7004, 0.8022, 0.6541], ["O", 0.8303, 0.0527, 0.6341], ["O", 0.865, 0.6287, 0.8948], ["O", 0.9445, 0.9058, 0.7063], ["O", 0.5862, 0.6369, 0.8702], ["O", 0.0681, 0.1681, 0.6249], ["Zr", 0.4413, 0.1443, 0.8288], ["O", 0.4635, 0.378, 0.6021], ["N", 0.3768, 0.8637, 0.5859], ["O", 0.1193, 0.7013, 0.5919], ["O", 0.8452, 0.2934, 0.8851], ["O", 0.7494, 0.821, 0.9166], ["O", 0.2436, 0.8452, 0.8946], ["O", 0.0254, 0.9682, 0.5875], ["Zr", 0.111, 0.3057, 0.6721], ["O", 0.5666, 0.0612, 0.5876], ["Zr", 0.8056, 0.571, 0.7744], ["N", 0.9265, 0.4771, 0.7352], ["O", 0.0302, 0.8243, 0.8391], ["Zr", 0.9217, 0.4751, 0.8659], ["O", 0.954, 0.2714, 0.5627], ["O", 0.9214, 0.2053, 0.6899], ["O", 0.3312, 0.0023, 0.841], ["N", 0.7234, 0.2883, 0.5823], ["O", 0.9302, 0.4249, 0.4815], ["O", 0.1423, 0.8871, 0.6536], ["O", 0.6954, 0.5061, 0.5502], ["Zr", 0.66, 0.3262, 0.8164], ["O", 0.754, 0.0163, 0.5482], ["Zr", 0.3589, 0.3287, 0.5461], ["O", 0.0151, 0.1659, 0.9568], ["O", 0.8754, 0.9853, 0.8857], ["Zr", 0.6507, 0.167, 0.5422], ["O", 0.3487, 0.9114, 0.7275], ["O", 0.5289, 0.2734, 0.9607], ["O", 0.7416, 0.619, 0.7111], ["O", 0.1117, 0.1166, 0.7071], ["Zr", 0.7965, 0.7958, 0.7051], ["N", 0.5793, 0.6566, 0.4857], ["O", 0.3561, 0.1115, 0.6924], ["Zr", 0.6916, 0.9391, 0.6119], ["O", 0.5297, 0.926, 0.6502], ["O", 0.2282, 0.4362, 0.8026], ["N", 0.4741, 0.3576, 0.7034], ["O", 0.7023, 0.4871, 0.9492], ["O", 0.1118, 0.6126, 0.4739], ["O", 0.3177, 0.6977, 0.6598], ["N", 0.7435, 0.2218, 0.7661], ["Zr", 0.3689, 0.2423, 0.9284], ["Zr", 0.8913, 0.9177, 0.5382], ["Zr", 0.3724, 0.9557, 0.9096], ["Zr", 0.3385, 0.7285, 0.7436], ["O", 0.5684, 0.6927, 0.9667], ["O", 0.7604, 0.5812, 0.6234], ["O", 0.6043, 0.3424, 0.8787], ["O", 0.6078, 0.7727, 0.578], ["Zr", 0.3468, 0.5157, 0.6311], ["O", 0.0255, 0.3002, 0.7923], ["O", 0.2228, 0.0074, 0.5516], ["O", 0.9774, 0.5596, 0.8138], ["O", 0.5784, 0.1486, 0.6808], ["N", 0.3928, 0.8872, 0.9766], ["O", 0.9259, 0.5496, 0.559], ["N", 0.5258, 0.5645, 0.6527], ["O", 0.639, 0.135, 0.8386], ["O", 0.4745, 0.9464, 0.5051], ["Zr", 0.1249, 0.705, 0.6744], ["Zr", 0.9215, 0.81, 0.8929], ["Zr", 0.9788, 0.886, 0.778], ["O", 0.6287, 0.6594, 0.7819], ["Zr", 0.6988, 0.2986, 0.927], ["Zr", 0.5524, 0.7581, 0.8258], ["N", 0.6801, 0.8954, 0.8284]]}, "definitions": "The barrier for holes is the channel's valence edge less the insulator's, and that for electrons is the insulator's conduction edge less the channel's. By our own rule, the glass's valence edge passes over one filled level for every 20 anions, which in oxides usually puts it 0.2 to 0.7 eV under the highest, and with nitrogen can put it further. Its conduction edge passes over up to as many empty levels that are spread over fewer than ten atoms.", "run_times": ["r²SCAN and HSE06 on the channel's crystal in our DFT code (8 atoms): 44 s on 16 vCPUs (Intel Xeon).", "melt, quench and vibrations of the glass with PET-MAD, 6 runs (101 atoms): 2,112 to 2,162 s each on 4 vCPUs (AMD EPYC).", "r²SCAN relaxation of the glass in our DFT code, 6 runs (101 atoms): 88 to 740 s each on 16 vCPUs (AMD EPYC).", "levels of the glass in our DFT code, once with HSE06 and twice with dielectric-dependent PBE0, 6 runs (101 atoms): 194 to 850 s each on 16 vCPUs (AMD EPYC, Intel Xeon).", "melt and quench of the insulator on the channel with PET-MAD, 10 runs (229 atoms): 577 to 1,479 s each on 16 vCPUs (AMD EPYC, Intel Xeon).", "r²SCAN relaxation of the stack in our DFT code, 10 runs (229 atoms): 229 to 652 s each on 16 vCPUs (AMD EPYC, Intel Xeon)."]}